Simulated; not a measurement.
{"formula": "NbFe2Pd6", "space_group": "C2/m", "property": "relaxed structure and formation energy", "method": {"name": "r²SCAN", "program": "dft", "known_error": "On magnetic metals in our tests, it missed measured formation enthalpies by 0.08 eV per atom and volumes by 2% on average. Its competing phases and elements may have used any of our builds. Put on one zero, their energies agreed within 0.13 meV per atom in nine of ten, but about one magnetic run in fifty ended in another state."}, "notes": ["A learned potential took the relaxation's first steps, and DFT finished it. No distortion of lower symmetry was looked for, except any that an order of spins or orbitals brings, so the crystal may be unstable against one.", "The hull is built from a list of measured and predicted phases of these elements, in the same method. Most of those were relaxed by a learned potential and then loosely by DFT, which in a few left the potential's cell as it was.", "In our tests the cohesive energies of 22 transition metals missed by 0.4 eV per atom on average, and a compound carries its elements' errors in proportion.", "The states at the Fermi level are averaged over about 0.1 eV.", "A label such as Pd1 counts that element's sites, in the structure's order.", "The formation energy is relative to bcc Nb, ferromagnetic bcc Fe and fcc Pd (ferromagnetic in r²SCAN, unlike the real metal; the moments lower that metal by about 10 meV per Pd atom).", "Our list of phases has no other structure of this formula, so none was compared.", "r²SCAN puts the magnetic metals Cr, Fe and Co too low in energy beside many of their compounds, so one that has been made can seem unstable, most of all where that element is among its competing phases. In our tests, the formation energies of CoSb, Co₂P, Zr₂Co, HfCo₂, FeGe, FeSi and Cr₃Si lay about 0.1 to 0.2 eV per atom above measured ones, but those of Pt's alloys with Cr or Fe (CrPt₃, FePt, FePt₃ and Fe₃Pt) lay about as far below.", "r²SCAN can give a metal moments that are too large, or that the real one lacks, and can choose the wrong order."], "values": {"formation_energy_eV_per_atom": -0.242, "energy_above_hull_meV_per_atom": 35, "cohesive_energy_eV_per_atom": 4.73, "band_gap_eV": 0.0, "states_at_fermi_level_per_eV_per_atom": 0.64, "unenhanced_sommerfeld_coefficient_mJ_per_K2_per_mol_of_atoms": 1.5, "density_g_per_cm3": 10.62, "volume_Å3_per_atom": 14.65, "magnetic_order": "ferromagnetic", "kind_of_order_is_decided_in_this_method": true, "net_moment_μB_per_formula_unit": 6.94, "dimensions_of_bonding": 3, "is_polar": false, "nearest_neighbours_Å": {"Fe–Fe": 2.62, "Fe–Pd": 2.65, "Nb–Pd": 2.71}, "neighbours": {"Nb": "10 Pd (4 at 2.71, 4 at 2.73 and 2 at 2.85 Å) and 2 Fe at 2.85 Å [cuboctahedron]", "Fe": "1 Fe at 2.62 Å, 10 Pd at 2.65 to 2.88 Å and 1 Nb at 2.85 Å [cuboctahedron]", "Pd1": "2 Fe at 2.73 Å, 3 Nb (2 at 2.73 and 1 at 2.85 Å) and 7 Pd at 2.74 to 2.84 Å [cuboctahedron]", "Pd2": "2 Nb at 2.71 Å, 7 Pd at 2.72 to 2.84 Å and 3 Fe (2 at 2.72 and 1 at 2.87 Å) [cuboctahedron]", "Pd3": "5 Fe (2 at 2.65, 2 at 2.67 and 1 at 2.88 Å) and 7 Pd at 2.72 to 2.77 Å [cuboctahedron]"}, "shortest_distances_of_other_pairs_Å": {"Nb–Nb": 3.74}, "lowest_mixture_of_other_formulas": [{"formula": "FePd2", "space_group": "I4/mmm", "share_of_atoms": 0.467, "formation_energy_eV_per_atom": -0.161, "structure_is_from": "Alexandria"}, {"formula": "NbPd3", "space_group": "Pmmn", "share_of_atoms": 0.444, "formation_energy_eV_per_atom": -0.442, "structure_is_from": "the Materials Project"}, {"formula": "Fe3Pd", "space_group": "P4/nmm", "share_of_atoms": 0.089, "formation_energy_eV_per_atom": -0.07, "structure_is_from": "our own calculations"}], "energy_above_that_mixture_meV_per_atom": 35}, "structure": {"cell": {"a": 8.937, "b": 3.737, "c": 8.327, "beta": 108.48}, "sites": [["Nb", "2a", 0, 0, 0], ["Fe", "4i", -0.0009, 0, 0.3423], ["Pd", "4i", 0.3365, 0, 0.1152], ["Pd", "4i", 0.3397, 0, 0.7749], ["Pd", "4i", 0.3391, 0, 0.4482]], "relaxed_in": "r²SCAN", "before_relaxation": {"source": "a calculated one from the Alexandria database", "space_group": "C2/m", "cell": {"a": 8.934, "b": 3.804, "c": 8.348, "beta": 108.69}, "sites": [["Nb", "2a", 0, 0, 0], ["Fe", "4i", 0, 0, 0.341], ["Pd", "4i", 0.3372, 0, 0.1156], ["Pd", "4i", 0.3374, 0, 0.7748], ["Pd", "4i", 0.3391, 0, 0.4482]]}}, "run_times": {"relaxation_and_ground_state": ["The learned potential PET-OMat, first guess at the structure, which DFT may not use (9 atoms): 8 s on 4 vCPUs (Intel Xeon).", "r²SCAN single point, 2 runs (9 atoms): 14 s (72 k-points, spin-polarised) and 19 s (384 k-points, light settings) on 4 vCPUs (AMD EPYC).", "r²SCAN single point, 17 runs (spin-polarised): from 12 s (9 atoms, 384 k-points, light settings) to 65 s (36 atoms, 100 k-points, light settings) on 16 vCPUs (AMD EPYC), summing to 8.3 min.", "r²SCAN relaxation, 2 runs (spin-polarised, 5 steps): 20 s (9 atoms, 300 k-points) and 57 s (18 atoms, 160 k-points) on 16 vCPUs (AMD EPYC).", "r²SCAN single point with band energies (9 atoms, 784 k-points, bands at 482 k-points, spin-polarised): 32 s on 16 vCPUs (AMD EPYC).", "Together these used 2.7 vCPU-hours."]}}